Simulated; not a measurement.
{"formula": "WRh5Ir4", "space_group": "P1", "property": "optical response and colour of a metal", "method": {"name": "r²SCAN", "program": "dft", "known_error": "In our tests on 21 metals, its reflectance near 633 nm missed the measured one by 4 percentage points in the median, but by 19 to 28 in copper, TiN and AuAl₂, and in an earlier test by 38 in VN."}, "notes": ["The spectrum is that of independent particles, without local fields or spin–orbit coupling. The free electrons' damping isn't calculated, but taken as 0.1 eV. The transitions between bands are smeared by 0.1 eV, and their lifetimes, which would smooth peaks and dips, are left out.", "A reflectance is a flat surface's at normal incidence, and the colour is that of its mirror reflection in daylight. They and ε are means over polarisations. The film is free-standing and has that mean ε, and the sunlight is AM1.5G. The sphere is far smaller than the wavelength, and a value for a range is a mean over photon energy.", "The lowest plasmon is taken as the first energy at which ε₁ rises through zero with an ε₂ under 2, or under 5 if that zero is sharp."], "structure": {"cell": {"a": 4.696, "b": 5.424, "c": 6.056, "alpha": 77.09, "beta": 75.09, "gamma": 73.12}, "sites": [["W", "1a", 0, 0, 0], ["Rh", "1a", 0.0032, 0.5007, 0.0018], ["Rh", "1a", 0.199, 0.801, 0.5992], ["Rh", "1a", 0.3984, 0.6037, 0.1947], ["Rh", "1a", 0.5999, 0.9011, 0.8021], ["Rh", "1a", 0.8005, 0.7, 0.3985], ["Ir", "1a", 0.1989, 0.2983, 0.6035], ["Ir", "1a", 0.4011, 0.1022, 0.202], ["Ir", "1a", 0.6036, 0.395, 0.8078], ["Ir", "1a", 0.802, 0.1994, 0.4052]], "relaxed_in": "r²SCAN", "starting_structure": "a calculated one from the Alexandria database"}, "values": {"unscreened_plasma_energy_of_free_electrons_eV": 4.99, "least_unscreened_plasma_energy_over_polarisations_eV": 4.43, "polarisation_of_plasmon_and_onset": "in the direction in which the crystal conducts best", "lowest_plasmon_eV": null, "interband_onset_eV": null, "reflectance_percent": {"450 nm": 72, "550 nm": 74, "633 nm": 75, "650 nm": 75}, "permittivity_at_633_nm": {"ε1": -24, "ε2": 41}, "interband_ε2": {"0.5 eV": 248, "0.75 eV": 142, "1 eV": 89, "1.25 eV": 62, "1.5 eV": 51, "2 eV": 39, "3 eV": 21, "5 eV": 6.7}, "plasmonic_quality_−ε1/ε2_at_633_nm": 0.59, "colour_CIELAB": {"L*": 89, "a*": 0, "b*": 1, "C*": 1}, "sunlight_absorbed_by_an_opaque_piece_percent": 22, "daylight_through_a_10_nm_film_percent": 9, "width_of_hyperbolic_range_eV": 0.0, "absorption_of_a_small_sphere_in_water_um2_per_um3": {"400 to 700 nm": 7.1, "700 to 1350 nm": 1.9}, "mean_interband_ε2_from_800_to_2500_nm": 106}, "ground_state": {"method": "r²SCAN", "program": "dft", "energy_above_hull_meV_per_atom": 41, "magnetic_order": "none"}, "notes_on_the_results": {"notes": ["The free electrons' plasma energy is 4.99 eV (5.7 at 15° from b, 4.8 at 23° from a and 4.4 at 39° from c). The plasmon is given for light polarised in the direction in which the crystal conducts best. That polarisation's ε₁ first rises through zero at 9.27 eV, but with an ε₂ of 2.3 that is too damped to count as a plasmon. With such a loss a zero counts only if its width is under a fifth of its energy, and this one's width is 3.41 eV. That polarisation has no plasmon up to 24 eV.", "For light polarised in the direction in which the crystal conducts best, the ε₂ of the transitions between bands is already over 1 at 0.3 eV, the lowest energy that is looked at, so no onset is given.", "The absorption of a small sphere of it in water has no strong, clear peak between 0.5 and 5 eV, but rises to 54 μm² per μm³ by 5 eV. The sphere's plasmon needs ε₁ near −3.5 and a small ε₂."]}, "run_times": {"this_property": ["r²SCAN single point with independent-particle optics (10 atoms, 420 k-points, 180 bands, k·p interpolation between the k-points): 96 s on 16 vCPUs (AMD EPYC)."]}}